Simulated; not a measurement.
{"formula": "Ba2V2Te2O11", "space_group": "P2_1/m", "property": "relaxed structure and ground state", "method": {"name": "vdW-DF-cx", "program": "VASP 6.6.1", "in_general": "The crystal is relaxed with density functional theory in VASP, a plane-wave PAW code, using vdW-DF-cx, a nonlocal van der Waals functional, with spin. DFT starts from a learned potential's guess (PET-MAD or PET-OMat) where that lies near the starting structure, and from the starting structure too where the guess goes far. A few collinear magnetic orders are tried wherever a moment survives, and the relaxation keeps the starting symmetry unless such an order lowers it. All this is at 0 K, for perfectly ordered crystals, without zero-point energy, spin–orbit coupling or a Hubbard U. VASP gives the energies, forces and stresses, and our own optimiser moves the atoms and the cell, with the stress corrected for the finite cutoff."}, "values": {"volume_Å3_per_atom": 15.93, "density_g_per_cm3": 4.95, "formation_energy_eV_per_atom": -2.267, "band_gap_eV": 3.18, "least_direct_gap_eV": 3.2, "magnetic_order": "none"}, "structure": {"cell": {"a": 7.441, "b": 7.655, "c": 9.529, "beta": 93.6}, "sites": [["Ba", "2e", 0.1258, 0.25, 0.3575], ["Ba", "2e", 0.8694, 0.25, 0.9274], ["V", "2e", 0.3914, 0.25, 0.0784], ["V", "2e", 0.6811, 0.25, 0.5161], ["Te", "4f", 0.2939, 0.0336, 0.738], ["O", "2e", 0.1934, 0.25, 0.6463], ["O", "2e", 0.3486, 0.25, 0.8909], ["O", "2e", 0.4817, 0.25, 0.4291], ["O", "2e", 0.6206, 0.25, 0.126], ["O", "2e", 0.6624, 0.25, 0.6881], ["O", "4f", 0.0815, 0.5197, 0.8221], ["O", "4f", 0.1945, 0.5669, 0.5449], ["O", "4f", 0.2962, 0.0732, 0.1444]], "relaxed_in": "vdW-DF-cx", "starting_structure": "a measured one from the Crystallography Open Database", "before_relaxation": {"space_group": "P2_1/m", "cell": {"a": 7.508, "b": 7.669, "c": 9.571, "beta": 93.57}, "sites": [["Ba", "2e", 0.128, 0.25, 0.3601], ["Ba", "2e", 0.8707, 0.25, 0.9299], ["V", "2e", 0.3898, 0.25, 0.077], ["V", "2e", 0.6846, 0.25, 0.5144], ["Te", "4f", 0.2884, 0.0362, 0.739], ["O", "2e", 0.1929, 0.25, 0.6481], ["O", "2e", 0.3382, 0.25, 0.8904], ["O", "2e", 0.4839, 0.25, 0.437], ["O", "2e", 0.6163, 0.25, 0.1204], ["O", "2e", 0.6766, 0.25, 0.6842], ["O", "4f", 0.0812, 0.5203, 0.8214], ["O", "4f", 0.1947, 0.5665, 0.5503], ["O", "4f", 0.2966, 0.0747, 0.1442]]}}, "measured": ["Measured at an unlisted temperature: a = 7.508 Å, b = 7.669 Å, c = 9.571 Å and β = 93.57° (Zhang et al., Inorganic Chemistry, 2010; COD 4317374). The relaxed volume is 1.5% smaller. In the measured cell, the relaxed fractional coordinates put every atom within 0.12 Å of its measured place."], "notes_on_the_results": {"notes": ["Relaxed Ba₂V₂Te₂O₁₁: space group P2_1/m, 34 atoms in the primitive cell, 15.93 Å³ per atom, 4.95 g/cm³", "Neighbours: Ba1 has 10 O at 2.69 to 3.04 Å. Ba2 has 8 O at 2.67 to 2.97 Å [1 more O at 3.60 Å]. V1 and V2 have 4 O at 1.65 to 1.80 Å [VO₄ tetrahedron, angles 103 to 113°]. Te has 4 O at 1.86 to 2.23 Å. O1 has 2 Te at 2.00 Å (112° apart) and 1 Ba at 2.77 Å. O2 has 1 V at 1.80 Å and 2 Te at 2.23 Å. O3, O4 and O5 have 1 V at 1.65 to 1.74 Å and 1 Ba at 2.67 to 2.73 Å. O6 has 1 Te at 1.86 Å and 3 Ba (1 at 2.82, 1 at 2.84 and 1 at 2.97 Å). O7 has 1 V at 1.80 Å, 1 Te at 2.09 Å (V–O–Te 114°) and 2 Ba at 2.96 and 3.04 Å. O8 has 1 V at 1.67 Å and 2 Ba at 2.81 and 2.83 Å. The shortest Ba–V distance is 3.41 Å.", "Formation energy: −2.267 eV per atom, from bcc Ba (space group Im-3m), bcc V (space group Im-3m), trigonal Te (space group P3_121) and O₂ molecules.", "Magnetism: no moments survive from a start with parallel spins.", "Band gap (vdW-DF-cx): 3.18 eV, indirect, from the zone-boundary point k = (0.5, 0, 0) to the zone-boundary point k = (0.5, 0, −0.5). The least direct gap is 3.20 eV, at the zone-boundary point k = (0.5, 0, −0.5). Here k is in the reciprocal axes of the conventional cell."]}, "run_times": {"this_calculation": ["The learned potential PET-OMat, first guess at the structure, which DFT may not use (34 atoms): 14 s on 4 vCPUs (Intel Xeon).", "VASP, vdW-DF-cx single point, 2 runs (34 atoms): 5.0 min (12 k-points, spin-polarised, light settings) and 12 min (40 k-points) on 32 vCPUs (Intel Xeon).", "The learned potential PET-OMat, finite-difference Hessian to precondition DFT's relaxation (34 atoms): 16 s on 4 vCPUs (AMD EPYC).", "VASP, vdW-DF-cx relaxation (34 atoms, 12 k-points, 6 steps): 17 min on 32 vCPUs (AMD EPYC).", "VASP, vdW-DF-cx single point with band energies (34 atoms, 3×3×3 k-mesh, bands at 122 k-points): 37 min on 32 vCPUs (Intel Xeon).", "Together these used 38 vCPU-hours."]}}